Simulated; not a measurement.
{"formula": "HfTi2Rh", "space_group": "Immm", "property": "plasma frequency and Fermi velocity", "method": {"name": "r²SCAN", "program": "The DFT code and BoltzTraP2 26.3.1", "known_error": "In our tests on 28 metals, its plasma frequencies missed the measured ones by 13% in the median and were mostly too high, most of all in the magnets Fe and FeSn, at 1.7 and 2.6 times the measured."}, "notes": ["BoltzTraP2 interpolated the bands from 264 irreducible k-points. The sums over the Fermi surface are at 300 K, without spin–orbit coupling. The plasma frequency is Drude's, unscreened. All electrons are taken to have one mean free path λ, which isn't calculated. Correlations that make electrons heavier are left out.", "These are the figures of the magnetic order that is given, and can change much with that order.", "The remaining notes are on the crystal's structure and ground state.", "r²SCAN can give a metal moments that are too large, or that the real one lacks, and can choose the wrong order."], "caution": "The crystal's structure or ground state is in some doubt; see the notes after the results.", "values": {"plasma_frequency_eV": 3.69, "rms_fermi_velocity_1e5_m_per_s": 3.38, "resistivity_times_mean_free_path_1e-16_ohm_m2": 13.4, "lowest_plasma_frequency_eV": 2.46, "highest_plasma_frequency_eV": 4.67, "resistivity_times_mean_free_path_along_best_axis_1e-16_ohm_m2": 8.48, "resistivity_times_mean_free_path_along_worst_axis_1e-16_ohm_m2": 27.8}, "structure": {"cell": {"a": 3.252, "b": 4.415, "c": 9.505}, "sites": [["Hf", "2a", 0, 0, 0], ["Ti", "4j", 0.5, 0, 0.266], ["Rh", "2c", 0.5, 0.5, 0]], "relaxed_in": "r²SCAN", "starting_structure": "a calculated one from the Alexandria database"}, "ground_state": {"method": "r²SCAN", "program": "dft", "energy_above_hull_meV_per_atom": 24, "magnetic_order": "antiferromagnetic", "kind_of_order_is_decided_in_this_method": false}, "notes_on_the_results": {"notes": ["The plasma frequency is 4.67 eV along a, 3.59 along b and 2.46 along c, with a root mean square of 3.69. On their own k-mesh, these sums have 0.78 states per eV and atom at the Fermi level.", "The resistivity times λ is 8.48 × 10⁻¹⁶ Ω m² along a, 14.1 along b and 27.8 along c, with a harmonic mean of 13.4.", "The remaining notes are on the crystal's structure and ground state.", "The magnetic order is undecided, since the lowest states are too close to rank with confidence."]}, "run_times": {"this_property": ["r²SCAN single point with band energies, 3 runs (8 atoms, 1,600 k-points, spin-polarised): from 48 s (bands at 108 k-points) to 64 s (bands at 320 k-points) on 16 vCPUs (AMD EPYC), summing to 2.7 min.", "BoltzTraP2, band interpolation and Boltzmann transport, 2 runs (8 atoms, 18 bands): 6 s (108 irreducible k-points) and 7 s (264 irreducible k-points) on 4 vCPUs (AMD EPYC).", "Together these used 45 vCPU-minutes."]}}